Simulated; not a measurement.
{"formula": "Gd0.5Ho0.5TaO4", "space_group": "P2/c", "property": "random alloy", "of": {"alloy": "Gd1-xHoxTaO4", "x": 0.5}, "method": {"name": "r²SCAN on a special quasirandom cell of 96 atoms, at 0 K and without the entropy of mixing; the gap is HSE06's without spin–orbit coupling, from that cell's highest filled level to its lowest empty one", "program": "Our DFT code, and icet 4.0 for the arrangement"}, "notes": ["The gap is that of one small arrangement, whose outermost levels may lie on a few atoms, so it can differ in a larger cell.", "Real 4f levels can lie within the gap, and absorb light below it.", "In our tests two codes' mixing energies differed by up to 1.3 meV per atom, which here would be 0.03 eV in the interaction parameter.", "Holding 4f in the core leaves false steps in volume: in our tests on insulators it was about 2% too large with Pr or Nd and 1 to 2% too small with Dy to Tm, against about 0.5% too large with La, Y or Lu. So the end members' difference in size, and the mixing energy that comes from it, can be far off where that difference is small.", "All these orders and moments are of the electrons outside the 4f shells of Ho, which are held in the core. Real 4f moments add to or oppose them, and can outweigh them.", "r²SCAN can choose the wrong magnetic order for an end member, or give one to a crystal that really has none.", "The distances are means over each shared site's 8 nearest atoms.", "Ho is calculated as trivalent, with its 4f electrons held in the core, so their moment and levels are left out. Its PAW file is pslibrary's, regenerated with an added f projector that was set by agreement with VASP.", "Holding 4f in the core leaves false steps in formation energy from one lanthanide to the next. In our tests against measurement, and relative to La₂O₃, the sesquioxides in plain r²SCAN are bound too weakly by 0.4 eV for each Pr, 0.25 for Nd and 0.1 for Sm, and too strongly by up to 0.1 for Tb to Er and 0.2 for Tm. Gd's and Lu's, with 4f in the valence, are 0.15 and 0.2 too weak on that scale. The steps are smaller in alloys. A frozen 4f shell overstates the lanthanides' contraction. In our r²SCAN tests against measured cells, insulators' volumes were typically 2% too large with Pr or Nd and 1 to 2% too small with Dy to Tm, against 0.5% too large with Y, La or Lu."], "structure": {"cell": {"a": 5.129, "b": 5.47, "c": 5.32, "beta": 96.55}, "sites": [[{"Gd": 0.5, "Ho": 0.5}, "2e", 0, 0.2343, 0.25], ["Ta", "2f", 0.5, 0.6939, 0.25], ["O", "4g", 0.2518, 0.0846, 0.6008], ["O", "4g", 0.2689, 0.4372, 0.9916]], "relaxed_in": "r²SCAN", "starting_structure": "one between the relaxed GdTaO4 and HoTaO4, both begun in the structure of GdTaO4, which is a calculated one from the Materials Project"}, "values": {"band_gap_eV": 5.68, "mixing_energy_meV_per_atom": 1.4, "interaction_parameter_eV_per_shared_site": 0.035, "formation_energy_eV_per_atom": -3.551, "net_spin_moment_without_the_4f_moments_of_Ho_μB_per_atom": 0.0, "mean_sizes_of_spin_moments_in_atomic_spheres_without_the_4f_moments_of_Ho_μB": {"Gd": 6.87}, "density_g_per_cm3": 9.1, "volume_Å3_per_atom": 12.35, "volume_above_vegards_law_percent": 0.0, "mean_nearest_neighbour_distances_Å": {"Gd–O": 2.4, "Ho–O": 2.36}}, "ground_state": {"method": "r²SCAN", "program": "our DFT code", "energy_above_hull_meV_per_atom": 1}, "notes_on_the_results": {"notes": ["The cell's spins were started in the antiferromagnetic order that was found for GdTaO4. No other start was tried, so a lower state may exist, and a real alloy's spins may be disordered. The mixing energy is taken from each end member's own lowest state, which for HoTaO4 has no moments.", "The structure is the supercell's average, in GdTaO4's symmetry, and the atoms lie up to 0.04 Å from its sites. A learned potential took the relaxation's first steps, and DFT finished it.", "The formation energy is relative to ferromagnetic hcp Gd, hcp Ho (taken without spin, though weak 5d moments would lower that metal by about 20 meV per atom in r²SCAN with 4f frozen), bcc Ta and O₂ molecules."], "on_the_method": {"known_error": "In our tests on 35 oxides of early transition metals to which it gave over 4 eV, HSE06's gap was always wider than the measured one, mostly an edge of absorption, by 1.0 eV on average."}}, "run_times": {"this_property": ["Our DFT code, r²SCAN single point, 12 runs (spin-polarised): from 5 s (12 atoms, 60 k-points, light settings) to 30 s (24 atoms, 30 k-points, light settings) on 4 vCPUs (AMD EPYC), summing to 2.4 min.", "Our DFT code, r²SCAN single point, 8 runs (spin-polarised): from 4 s (24 atoms, 36 k-points, light settings) to 11 s (12 atoms, 280 k-points) on 16 vCPUs (AMD EPYC), summing to 51 s.", "Our DFT code, r²SCAN relaxation (12 atoms, 60 k-points, spin-polarised, 7 steps): 6 s on 16 vCPUs (AMD EPYC).", "Our DFT code, r²SCAN single point with band energies, 3 runs (12 atoms, 280 k-points, spin-polarised): from 18 s (bands at 29 k-points) to 23 s (bands at 15 k-points) on 16 vCPUs (AMD EPYC), summing to 62 s.", "Our DFT code, r²SCAN single point with band energies (12 atoms, 36 k-points, bands at 14 k-points, spin-polarised): 21 s on 4 vCPUs (Intel Xeon Platinum 8259CL).", "Our DFT code, r²SCAN+SOC single point with band energies (12 atoms, 36 k-points, bands at 14 k-points): 29 s on 16 vCPUs (AMD EPYC).", "The learned potential PET-OMat, first guess at the structure, which DFT may not use (12 atoms): 12 s on 4 vCPUs (AMD EPYC).", "Our DFT code, r²SCAN single point, 2 runs (12 atoms): 14 s (72 k-points, spin-polarised) and 27 s (280 k-points) on 4 vCPUs (Intel Xeon).", "Our DFT code, r²SCAN single point (96 atoms, 48 k-points, spin-polarised): 4.4 min on 16 vCPUs (AMD EPYC).", "Our DFT code, r²SCAN relaxation (12 atoms, 72 k-points, 7 steps): 18 s on 4 vCPUs (Intel Xeon).", "Our DFT code, r²SCAN relaxation (96 atoms, 12 k-points, spin-polarised, 5 steps): 1.7 min on 16 vCPUs (AMD EPYC).", "Our DFT code, r²SCAN single point with band energies, 4 runs: from 5 s (12 atoms, 72 k-points, bands at 148 k-points) to 26 min (96 atoms, 48 k-points, bands at 74 k-points, spin-polarised) on 16 vCPUs, summing to 36 min.", "Our DFT code, r²SCAN single point with band energies, 2 runs (12 atoms, 72 k-points): 15 s (bands at 39 k-points) and 16 s (bands at 44 k-points) on 4 vCPUs (Intel Xeon).", "The learned potential PET-OMat, relaxations of the shaken end members, with the choice of their supercell (96 atoms): 29 s on 4 vCPUs (Intel Xeon).", "icet and the learned potential PET-OMat, search for a special quasirandom structure, and its relaxation to start DFT from (96 atoms): 22 s on 4 vCPUs (Intel Xeon).", "Our DFT code, HSE06 single point with band energies (96 atoms, 8 k-points, bands at 2 k-points, spin-polarised): 2.5 h on 32 vCPUs (Intel Xeon).", "Together these used 91 vCPU-hours.", "Of these, the runs added for a random alloy's supercell (methods run: r²SCAN, a learned potential, HSE06) used 91 vCPU-hours.", "A calculation may also rest on runs that weren't added for it.", "Its runs, timed or not, include those on its pure end members."]}}